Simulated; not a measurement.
{"fragment": "SiBrN(CH3)2", "formula": "SiC2H6NBr", "face": "tetragonal MoSi₂(112)", "about": "Part of a network of reactions for the thermal atomic layer deposition of MoSi2 on itself. The slab was cut from the crystal at rev-vdW-DF2's lattice (a = 3.215, c = 7.867 Å), and is 8.3 Å thick, with its lowest 57% of atoms held and Si outermost. In rev-vdW-DF2 it had the lowest surface energy of 19 endings of 9 low-index faces that aren't polar, each in its smallest cell, at chemical potentials midway between those of the film's equilibria with its two neighbouring solids. In rev-vdW-DF2's tests of this slab with Cl, CO and an adatom, a finer k-mesh than the energies' moved an energy of adsorption by up to 0.02 eV (1.8%), a wider cell (where the site was the same) by 0.03 eV (2.3%), and more held layers by 0.09 eV (7.4%), where the percentages are of those energies' mean size. Its outer atoms shift off their symmetric places, in patterns that lie within 0.02 eV a cell of one another. The film is taken to be this form of the crystal, though it may grow in another, or be amorphous.", "method": "Plane-wave PAW DFT. rev-vdW-DF2 made the structures and vibrations, from starts that learned potentials proposed, and r²SCAN+rVV10, optB88-vdW and RPBE are single points on those structures. optB88-vdW is close kin to rev-vdW-DF2, so their agreement shows little, and RPBE has no dispersion, so it binds large fragments too weakly. A star marks what is adsorbed. Each fragment is alone in its cell on a clean face, where a film that grows is crowded and rough. Energies are electronic, with no zero-point energy unless they say so. The slab is Mo24Si60, with its lowest 48 atoms held, in a cell of 1.24 nm² by 25 Å, with a dipole correction. Its k-mesh is 2×2 shifted for structures and 3×3 for energies, which are extrapolated from a Gaussian smearing of 0.2 eV. Each energy had a search for lower electronic states. rev-vdW-DF2's also tested for a magnet, and the other methods have spin only where it found one. Free molecules and solids were relaxed in rev-vdW-DF2 too, in cells and meshes of their own, and each method has one cutoff for them and the slab. Atoms count as bonded within 1.22 times the sum of their covalent radii plus 0.1 Å, and hollows of different stacking aren't told apart. Wavenumbers are with the slab held still, so by the reduced mass the stretch of a bond to one of its atoms is too low, by up to about half where that atom is much the lighter.", "search": "The learned potential PET-MAD relaxed 112 starts, which were made by docking it at random sites. It then tried 96 changes to the lowest. Another learned potential relaxed 144 more starts. DFT relaxed 5 of the proposed structures.", "known_errors": ["Against 9 binding energies of H, O and small molecules on Ru, Rh and Ir, derived from measurements, the mean absolute error was 0.33 eV (29% of the mean size) in rev-vdW-DF2, 0.49 (43%) in r²SCAN+rVV10, 0.33 (29%) in optB88-vdW and 0.29 (25%) in RPBE. In rev-vdW-DF2, all of them were too strong. RPBE's error is mostly that of NH₃ and two alkanes, which it binds too weakly or not at all. In rev-vdW-DF2, 7 differences between them of over 0.2 eV (0.61 on average) were 25% off, and 100% had the right sign. So rev-vdW-DF2 missed our pass mark (0.2 eV and 25%, with differences under 50% off and 85% right in sign). Trends between faces are barely tested. No measured case had a halogen, a precursor or a large ligand, or was on Mo or a compound.", "A random 75 early fragments were searched again, about three times as hard and from another seed. In rev-vdW-DF2 that found a state over 0.1 eV lower (3% of a mean formation energy) in 6 of them, by at most 0.8 eV. The larger ones among them had had about 50 to 65 starts on PET-MAD, where later ones have 112."], "first_starts_that_became_something_else_on_PET-MAD": {"SiN(CH3)2* + Br*": 6, "N(CH3)2* + Br* + Si*": 3}, "formation_energy_eV": {"reaction": "2 CH4(g) + NH3(g) + SiH4(g) + HBr(g) → SiBrN(CH3)2* + 5 H2(g)", "rev-vdW-DF2": -0.59, "r²SCAN+rVV10": -0.45, "optB88-vdW": -0.59, "RPBE": 1.11, "range": "1.70 eV, 248% of their mean size (0.14 eV without RPBE)", "signs": "differ, but only by RPBE's"}, "in_rev-vdW-DF2": {"bonded": "N to 1 Si; Si to 1 Mo and 2 Si", "bonds_to_the_slab_Å": {"N5–Si(s)": [1.98], "Si10–Si(s)": [2.3, 2.66], "Si10–Mo(s)": [2.44]}, "own_bonds_Å": {"C1–N5": 1.48, "N5–C6": 1.49, "N5–Si10": 1.88, "Si10–Br11": 2.27}, "bader_charge_e": -0.36, "bader_charges_e": {"C1": 0.28, "N5": -1.51, "C6": 0.28, "Si10": 1.06, "Br11": -0.66}, "work_function_eV": {"clean": 4.58, "with_it": 3.96}, "d_band_centre_of_the_bonded_atoms_when_clean_eV": -0.28, "largest_move_of_a_slab_atom_Å": 0.69, "wavenumbers_cm-1": "40 51 83 119 154 173 207 218 241 270 339 359 427 487 535 879 1002 1073 1101 1143 1206 1381 1408 1420 1429 1439 1447 2931 2936 3005 3007 3014 3030", "poses_and_their_eV_above_it_on_the_structures_mesh": [["N to 1 Si; Si to 1 Mo and 2 Si", 0.0], ["N to 1 Si; Si to 1 Mo and 4 Si", 0.01], ["N to 1 Si; Si to 1 Mo and 3 Si", 0.16], ["N to 1 Si; Si to 1 Mo and 3 Si", 0.18]], "structure_Å": "C1 0.00 0.00 2.52; H2 -0.01 -0.61 3.43; H3 0.22 1.05 2.77; H4 0.77 -0.37 1.83; N5 -1.33 -0.08 1.86; C6 -2.37 0.50 2.75; H7 -2.18 1.57 2.90; H8 -3.37 0.37 2.30; H9 -2.36 -0.02 3.72; Si10 -1.81 -1.72 1.09; Br11 -2.16 -3.08 2.87; Si(s) -1.39 0.69 0.04; Mo(s) -2.81 -1.32 -1.11; Si(s) -0.13 -2.29 -0.39"}, "run_times": ["a search for a fragment's poses with the learned potential PET-MAD (95 atoms): 751 s on 16 vCPUs (AMD EPYC).", "relaxations with a learned potential, and not DFT (95 atoms): 38 s on one shared H100.", "rev-vdW-DF2 relaxation of a slab, 6 runs (84 to 95 atoms): 23 to 258 s each on 16 vCPUs (AMD EPYC).", "rev-vdW-DF2 single point on a slab, with a search for lower electronic states, 4 runs (84 to 95 atoms): 16 to 318 s each on 16 vCPUs (AMD EPYC).", "r²SCAN+rVV10 single point on a slab, with a search for lower electronic states, 2 runs (84 to 95 atoms): 92 to 168 s each on 16 vCPUs (AMD EPYC).", "optB88-vdW single point on a slab, with a search for lower electronic states, 2 runs (84 to 95 atoms): 29 to 72 s each on 16 vCPUs (AMD EPYC).", "RPBE single point on a slab, with a search for lower electronic states, 2 runs (84 to 95 atoms): 41 to 43 s each on 16 vCPUs (AMD EPYC).", "rev-vdW-DF2 force constants of an adsorbate by finite differences in the DFT code, 2 runs (95 atoms): 591 to 654 s each on 16 vCPUs (AMD EPYC)."]}